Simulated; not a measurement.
{"formula": "Mn2TaS6", "space_group": "C2/m", "property": "relaxed structure and formation energy", "method": {"name": "r²SCAN+rVV10", "program": "dft", "known_error": "On layered crystals in our tests, it missed measured formation enthalpies by 0.08 eV per atom and volumes by 1.9% on average. Its competing phases and elements may have used any of our builds. Put on one zero, their energies agreed within 0.13 meV per atom in nine of ten, but about one magnetic run in fifty ended in another state."}, "notes": ["A learned potential took the relaxation's first steps, and DFT finished it. No distortion of lower symmetry was looked for, except any that an order of spins or orbitals brings, so the crystal may be unstable against one.", "The values with spin–orbit coupling rest on a further run, with no atom moved and the spins started along c. All the others leave it out.", "The hull is built from a list of measured and predicted phases of these elements, in the same method. Most of those were relaxed by a learned potential and then loosely by DFT, which in a few left the potential's cell as it was.", "In our tests the cohesive energies of 22 transition metals missed by 0.4 eV per atom on average, and a compound carries its elements' errors in proportion.", "The states at the Fermi level are averaged over about 0.1 eV.", "A label such as Mn1 counts that element's sites, in the structure's order.", "The formation energy is relative to antiferromagnetic δ-Mn (lower in r²SCAN+rVV10 than its usual form), bcc Ta and orthorhombic S₈.", "Our list of phases has no other structure of this formula, so none was compared.", "Without a U, r²SCAN+rVV10 can turn an insulating sulfide or selenide with moments into a metal, as r²SCAN did GaV₄S₈ in our tests, though most such metals had no gap in HSE06 either.", "r²SCAN+rVV10 can give a metal moments that are too large, or that the real one lacks, and can choose the wrong order."], "caution": "Some of these results are doubtful; see the notes after them.", "values": {"formation_energy_eV_per_atom": -0.911, "energy_above_hull_meV_per_atom": 30, "cohesive_energy_eV_per_atom": 4.66, "band_gap_eV": 0.0, "states_at_fermi_level_per_eV_per_atom": 0.19, "unenhanced_sommerfeld_coefficient_mJ_per_K2_per_mol_of_atoms": 0.45, "density_g_per_cm3": 4.58, "volume_Å3_per_atom": 19.47, "magnetic_order": "antiferromagnetic", "kind_of_order_is_decided_in_this_method": true, "net_moment_μB_per_formula_unit": 0.0, "formation_energy_with_spin_orbit_eV_per_atom": -0.91, "band_gap_with_spin_orbit_eV": 0.0, "states_at_fermi_level_with_spin_orbit_per_eV_per_atom": 0.19, "dimensions_of_bonding": 2, "is_polar": false, "nearest_neighbours_Å": {"Mn–S": 2.26, "Ta–S": 2.32}, "neighbours": {"Mn1": "6 S at 2.26 to 2.47 Å [MnS₆ octahedron]", "Mn2": "6 S (1 at 2.32, 4 at 2.35 and 1 at 2.36 Å) [MnS₆ octahedron, angles 87 to 93°]", "Ta": "6 S at 2.32 to 2.56 Å [TaS₆ octahedron, uneven bonds, angles 85 to 94°]", "S1 and S4": "2 Mn at 2.35 to 2.47 Å and 1 Ta at 2.32 to 2.56 Å", "S2 and S3": "3 Mn at 2.26 to 2.37 Å", "S5 and S6": "1 Mn at 2.36 to 2.41 Å and 2 Ta at 2.46 to 2.47 Å"}, "shortest_distances_of_other_pairs_Å": {"Mn–Mn": 3.27, "Mn–Ta": 3.33, "Ta–Ta": 3.41}, "lowest_mixture_of_other_formulas": [{"formula": "MnS2", "space_group": "P-3m1", "share_of_atoms": 0.611, "formation_energy_eV_per_atom": -0.8, "structure_is_by_analogy": true}, {"formula": "MnTa4S8", "space_group": "P6_3/mmc", "share_of_atoms": 0.241, "formation_energy_eV_per_atom": -1.285, "structure_is_from": "the Materials Project"}, {"formula": "TaS3", "space_group": "P2_1/m", "share_of_atoms": 0.148, "formation_energy_eV_per_atom": -0.964, "structure_is_from": "the Materials Project"}], "energy_above_that_mixture_meV_per_atom": 30}, "structure": {"cell": {"a": 15.067, "b": 3.407, "c": 14.246, "beta": 106.65}, "sites": [["Mn", "4i", 0.3282, 0, 0.0813], ["Mn", "4i", 0.3337, 0, 0.5829], ["Ta", "4i", 0.0128, 0, 0.75], ["S", "4i", 0.1644, 0, 0.3032], ["S", "4i", 0.1713, 0, 0.0346], ["S", "4i", 0.173, 0, 0.5325], ["S", "4i", 0.1731, 0, 0.7935], ["S", "4i", 0.4951, 0, 0.1283], ["S", "4i", 0.4971, 0, 0.6212]], "relaxed_in": "r²SCAN+rVV10", "before_relaxation": {"source": "a calculated one from the Alexandria database", "space_group": "C2/m", "cell": {"a": 15.465, "b": 3.354, "c": 7.907, "beta": 113.44}, "sites": [["Mn", "4i", 0.334, 0, 0.6692], ["Ta", "2a", 0, 0, 0], ["S", "4i", 0.1711, 0, 0.5388], ["S", "4i", 0.173, 0, 0.1268], ["S", "4i", 0.4996, 0, 0.2279]]}}, "notes_on_the_results": {"notes": ["The crystal's relaxation began in space group C2/m with 9 atoms in the primitive cell, and didn't keep that symmetry.", "Through its 6 S, each Mn shares edges with 4 Mn and 2 Ta. Through its 6 S, Ta shares edges with 4 Mn and 2 Ta.", "The strongest bonds, judged by their lengths, form layers, and the shortest contact between those is S–S at 3.48 Å.", "Against the structure on which the magnetic orders were first compared, the lowest one's relaxation strains the crystal by up to 1.8% and shifts atoms by up to 0.19 Å."]}, "run_times": {"relaxation_and_ground_state": ["The learned potential PET-OMat, first guess at the structure, which DFT may not use (9 atoms): 8 s on 4 vCPUs (Intel Xeon).", "r²SCAN+rVV10 single point, 3 runs (9 atoms): from 11 s (192 k-points, light settings) to 13 s (60 k-points, spin-polarised) on 4 vCPUs (AMD EPYC), summing to 35 s.", "r²SCAN+rVV10 single point, 19 runs (spin-polarised, light settings): from 6 s (9 atoms, 192 k-points) to 31 s (36 atoms, 48 k-points) on 16 vCPUs, summing to 3.9 min.", "r²SCAN+rVV10 relaxation, 11 runs (spin-polarised): from 18 s (9 atoms, 270 k-points, 6 steps) to 2.6 min (36 atoms, 96 k-points, 12 steps) on 16 vCPUs, summing to 8.6 min.", "r²SCAN+rVV10 single point with band energies (36 atoms, 160 k-points, bands at 96 k-points, spin-polarised): 98 s on 16 vCPUs (AMD EPYC).", "r²SCAN+rVV10 single point with density of states (36 atoms, 30 k-points, 240-point k-mesh for the density of states, spin-polarised): 61 s on 16 vCPUs (AMD EPYC).", "r²SCAN+rVV10+SOC single point with density of states (36 atoms, 30 k-points, 240-point k-mesh for the density of states): 22 min on 16 vCPUs (AMD EPYC).", "Together these used 10 vCPU-hours."]}}